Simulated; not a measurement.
{"formula": "(O2)PdF5", "space_group": "P1", "property": "electronic permittivity and Born charges", "method": {"name": "HSE06 perturbation theory, with the ions held, on the structure from r²SCAN+rVV10, in its magnetic order", "program": "dft", "known_error": "In our tests of HSE06 on 15 magnetic insulators, beside four in which it gave no value or didn't finish, the electronic permittivity was typically 6% from the measured one, and no crystal's mean error was much over 10%, except in two compounds of Eu, whose values were 20 and 51% too high, but no tested crystal was made of layers or chains."}, "notes": ["HSE06, or a U, can also open a gap in a crystal that is really a metal, and an insulator's response then doesn't apply to it.", "The indices and the reflectance, at normal incidence, hold well below the gap and above the vibrations, and the polarisability is by Clausius and Mossotti's relation. A single permittivity is a mean over directions, and the single index and the reflectance follow from the mean electronic permittivity. The principal indices are listed lowest first, and the birefringence is their spread.", "Tensors have x along a and y in the plane of a and b, and a Born tensor is that of the atom at its site's listed position, with a row for each direction of the field. An element's sites are numbered in the structure's order.", "The structure's stability wasn't tested in HSE06.", "The remaining notes are on the crystal's structure and ground state.", "r²SCAN+rVV10 can give a metal moments that are too large, or that the real one lacks, and can choose the wrong order."], "caution": "Some of these results are doubtful; see the notes after them.", "structure": {"cell": {"a": 3.874, "b": 4.838, "c": 6.399, "alpha": 69.34, "beta": 72.41, "gamma": 66.64}, "sites": [["Pd", "1a", 0, 0, 0], ["O", "1a", 0.2206, 0.5025, 0.4955], ["O", "1a", 0.5139, 0.5071, 0.4951], ["F", "1a", 0.1412, 0.5672, 0.1495], ["F", "1a", 0.1803, 0.9358, 0.7062], ["F", "1a", 0.495, -0.027, 0.0373], ["F", "1a", 0.8214, 0.0658, 0.2938], ["F", "1a", 0.8602, 0.4312, 0.8488]], "relaxed_in": "r²SCAN+rVV10", "starting_structure": "a calculated one from the Alexandria database"}, "values": {"electronic_permittivity": 4.19, "refractive_index": 2.05, "principal_refractive_indices": [1.696, 1.992, 2.395], "birefringence": 0.698, "reflectance_below_the_gap": 0.118, "electronic_polarisability_Å3_per_formula_unit": 12.5, "electronic_permittivity_tensor": [[3.97, -0.02, 0.08], [-0.02, 3.09, -0.75], [0.08, -0.75, 5.52]], "born_charges_e": [{"site": "Pd", "mean": 3.91, "tensor": [[4.96, -0.05, 0.03], [-0.02, 3.42, 0.18], [0.05, -1.21, 3.36]]}, {"site": "O1", "mean": 1.64, "tensor": [[1.85, 0.03, 0.05], [-0.07, 0.46, -0.63], [0.24, -0.08, 2.6]]}, {"site": "O2", "mean": 0.19, "tensor": [[-0.67, -0.01, 0], [0.06, 0.61, 0.06], [-0.21, 0.24, 0.62]]}, {"site": "F1", "mean": -1.21, "tensor": [[-0.62, -0.04, -0.1], [0.13, -1.27, 0.72], [-0.4, 0.95, -1.75]]}, {"site": "F2", "mean": -0.91, "tensor": [[-0.46, -0.11, -0.13], [-0.03, -0.81, -0.53], [0.04, -0.48, -1.46]]}, {"site": "F3", "mean": -1.49, "tensor": [[-3.99, 0, 0.01], [0.01, -0.29, -0.01], [-0.02, 0.02, -0.19]]}, {"site": "F4", "mean": -0.92, "tensor": [[-0.55, 0.11, 0.13], [0.04, -0.82, -0.53], [-0.04, -0.45, -1.39]]}, {"site": "F5", "mean": -1.2, "tensor": [[-0.51, 0.07, 0.02], [-0.11, -1.31, 0.75], [0.34, 1.01, -1.78]]}]}, "ground_state": {"method": "r²SCAN+rVV10", "program": "dft", "energy_above_hull_meV_per_atom": 0, "magnetic_order": "ferromagnetic", "kind_of_order_is_decided_in_this_method": false}, "notes_on_the_results": {"notes": ["The crystal has no gap in r²SCAN+rVV10, and a separate run found one of 1.56 eV in HSE06.", "Where the gap without exact exchange is narrow or closed, as it is here, HSE06's electronic permittivity can be far off.", "The remaining notes are on the crystal's structure and ground state.", "The magnetic order is undecided, since the lowest states are too close to rank with confidence.", "The crystal's O₂ or O₃ groups have unpaired electrons, which r²SCAN+rVV10 spreads into a band. The superoxides of K, Rb and Cs are really insulators (Kováčik et al., 2012, arXiv:1206.1423), and this crystal may well be one too."]}, "run_times": {"this_property": ["HSE06 single point (8 atoms, 90 k-points, spin-polarised): 38 s on 16 vCPUs (AMD EPYC).", "HSE06 DFPT permittivity and Born charges with their ground state (8 atoms, 90 k-points, 240-point k-mesh for the field's response in a reduced basis, 480-point k-mesh for the sum of the electric susceptibility, 18-point k-mesh for the exact exchange in that response, spin-polarised): 46 min on 16 vCPUs (AMD EPYC).", "Together these used 12 vCPU-hours."]}}